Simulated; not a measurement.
{"guest": "Sb", "face": "CoAl(110)", "about": "Sb in place of Al, from the face inwards. That bears on whether it gathers at the face of a growing film of CoAl, or is buried in it. The face was cut from the crystal with a = 2.84 Å, with Al and Co outermost. It's the face that NiAl and RhAl have lowest in rev-vdW-DF2, and its surface energy is 5% above that of CoAl's own lowest, (210), at the middle of the film's range of chemical potentials. In r²SCAN+rVV10 a thinner clean slab has a lower magnetic state, which isn't used.", "method": "Plane-wave PAW DFT in VASP 6.6.1, with its usual datasets at 450 eV. rev-vdW-DF2 made the structures, from the proposals of the learned potential PET-MAD. RPBE, BEEF-vdW and r²SCAN+rVV10 are single points on those, with all lengths scaled to each one's own lattice. The face is an ideal one, in a small cell with no other defect, and energies are electronic unless they say otherwise. The slab is Al36Co36, 10.1 Å thick with its lowest 24 atoms held, in a cell of 0.68 nm² by 23.5 Å. Its k-mesh is 3×3 for structures and 4×4 shifted for energies, which are extrapolated from a Gaussian smearing of 0.2 eV, and have a dipole correction. The slab's runs have no spin, and each state was tested for a magnet from one start in rev-vdW-DF2. Against rev-vdW-DF2's, lengths are +1.3% in RPBE, +0.7% in BEEF-vdW, -0.7% in r²SCAN+rVV10. The guest is counted from SbH3 less 3/2 H2, in the gas, and the atom that it replaces from solid Al, which needn't be in equilibrium with this compound.", "search": "One Al atom was replaced in each of 3 of its planes. At each site, PET-MAD relaxed 32 starts up to 1.5 Å off the site, and DFT the lowest one or two that stayed within 2.4 Å of it and left the other atoms on theirs. Any structure in which whole planes of the film had slid was set aside, even if lower, since these values are for the unfaulted film. The guest may be lower between the atoms, on top of the face, or where a neighbour has filled the site, none of which is sought here, and nor is any barrier.", "known_errors": ["Our check against measurements, mostly quoted ones, had only lone atoms in pure metals, with no halogen and only two on a lattice site. It added the interstitials' zero-point energies. For the deepest H's energy against the enthalpy of solution in the bulk, in 14 cases (H), rev-vdW-DF2 was off by a mean 0.11 eV (24% of their mean size), and by 21% in the changes between them, which met our mark. The first figure is 42% in RPBE, 52% in BEEF-vdW and 23% in r²SCAN+rVV10. For the face's state against the deepest, beside the enthalpy of segregation, in 15 cases (C, S, Si and H), rev-vdW-DF2 was off by a mean 0.29 eV (23% of their mean size), and by 56% in the changes between them, which missed our mark. The first figure is 25% in RPBE, 25% in BEEF-vdW and 30% in r²SCAN+rVV10. Those on a lattice site were off by 0.70 eV (50%) and 0.75 eV (79%), against measurements that we had marked beforehand as weak.", "In random samples, the differences between a case's states and tops moved by a mean 0.01 eV (1% of their mean size) and at most 0.10 eV, in 174 cases, with two more k-points each way in rev-vdW-DF2. Lone atoms' formation energies then moved by a mean 0.01 eV (1% of their mean size) and at most 0.14 eV, in 171 cases. The Bader charges' grid wasn't tested.", "Our DFT code, a second code with its own datasets, differed on the energies between states and tops by a mean 0.02 eV (1% of their mean size) and at most 0.14 eV, in 122 cases, and in r²SCAN+rVV10 by a mean 0.02 eV (1% of their mean size) and at most 0.15 eV, in 122 cases. It didn't repeat the formation energies.", "On lattice sites, a larger slab moved those differences in rev-vdW-DF2 by a mean 0.11 eV (13% of their mean size) and at most 0.53 eV, in 18 cases, and the formation energies by a mean 0.09 eV (5% of their mean size) and at most 0.59 eV, in 20 cases.", "Between the atoms, a larger slab moved those differences in rev-vdW-DF2 by a mean 0.08 eV (4% of their mean size) and at most 0.37 eV, in 9 cases, and the formation energies by a mean 0.05 eV (4% of their mean size) and at most 0.20 eV, in 9 cases.", "With three times the starts, on the same potential, 1 of 119 states and 1 of 15 tops were new or over 0.05 eV lower."], "sites": [{"site_under_the_outermost_atoms_Å": 0.0, "the_guest_lies": "in the site", "formation_energy_eV": {"rev-vdW-DF2": -1.76, "RPBE": -1.29, "BEEF-vdW": -1.63, "r²SCAN+rVV10": -1.76, "range": "0.47 eV, 29% of their mean size", "signs": "agree"}, "energy_over_that_at_4.1_Å_eV": {"rev-vdW-DF2": -2.42, "RPBE": -2.39, "BEEF-vdW": -2.44, "r²SCAN+rVV10": -2.75, "range": "0.36 eV, 14% of their mean size", "signs": "agree"}, "in_rev-vdW-DF2": {"move_off_the_site_Å": 0.43, "height_over_the_clean_face's_outermost_atoms_Å": 0.43, "nearest_neighbours_Å": {"Co": [2.53, 2.53, 2.54, 2.54, 2.91, 2.91], "Al": [2.92, 2.92]}, "bader_charge_e": -0.02, "largest_move_of_a_film_atom_Å": 0.06, "it_and_its_neighbours_Å": "Sb 0.00 0.00 0.43; Co -2.36 0.65 -0.21; Co 2.36 -0.65 -0.21; Co -1.44 -2.00 -0.21; Co 1.44 1.99 -0.21; Co 0.47 -1.32 -2.12; Co -0.46 1.32 -2.12; Al 0.96 -2.71 -0.04; Al -0.96 2.71 -0.04"}}, {"site_under_the_outermost_atoms_Å": 2.1, "the_guest_lies": "in the site", "formation_energy_eV": {"rev-vdW-DF2": 0.25, "RPBE": 0.72, "BEEF-vdW": 0.43, "r²SCAN+rVV10": 0.53, "range": "0.47 eV, 97% of their mean size", "signs": "agree"}, "energy_over_that_at_4.1_Å_eV": {"rev-vdW-DF2": -0.42, "RPBE": -0.38, "BEEF-vdW": -0.39, "r²SCAN+rVV10": -0.45, "range": "0.07 eV, 17% of their mean size", "signs": "agree"}, "in_rev-vdW-DF2": {"move_off_the_site_Å": 0.08, "height_over_the_clean_face's_outermost_atoms_Å": -2.04, "nearest_neighbours_Å": {"Co": [2.43, 2.43, 2.49, 2.49, 2.49, 2.49, 2.54, 2.54], "Al": [2.9, 2.9, 2.94, 2.94]}, "bader_charge_e": 0.11, "largest_move_of_a_film_atom_Å": 0.18, "it_and_its_neighbours_Å": "Sb 0.00 0.00 -2.04; Co 0.49 -1.39 -0.11; Co -0.49 1.39 -0.11; Co -1.43 -2.04 -2.13; Co 1.43 2.04 -2.13; Co 2.39 -0.68 -2.13; Co -2.39 0.69 -2.13; Co 0.48 -1.35 -4.14; Co -0.48 1.35 -4.14; Al 0.97 -2.73 -2.08; Al -0.97 2.73 -2.08; Al -1.93 -0.68 -4.15; Al 1.93 0.68 -4.15"}}, {"site_under_the_outermost_atoms_Å": 4.1, "the_guest_lies": "in the site", "formation_energy_eV": {"rev-vdW-DF2": 0.66, "RPBE": 1.1, "BEEF-vdW": 0.81, "r²SCAN+rVV10": 0.99, "range": "0.44 eV, 49% of their mean size", "signs": "agree"}, "in_rev-vdW-DF2": {"move_off_the_site_Å": 0.04, "height_over_the_clean_face's_outermost_atoms_Å": -4.08, "nearest_neighbours_Å": {"Co": [2.48, 2.48, 2.48, 2.48, 2.49, 2.49, 2.5, 2.5], "Al": [2.9, 2.9, 2.91, 2.91, 2.93, 2.93]}, "bader_charge_e": 0.04, "largest_move_of_a_film_atom_Å": 0.11, "it_and_its_neighbours_Å": "Sb 0.00 0.00 -4.08; Co -0.48 1.36 -2.07; Co 0.48 -1.36 -2.07; Co 1.43 2.03 -4.11; Co -1.43 -2.03 -4.11; Co -2.39 0.68 -4.11; Co 2.39 -0.68 -4.11; Co 0.48 -1.35 -6.14; Co -0.48 1.35 -6.14; Al -0.97 2.73 -4.09; Al 0.97 -2.73 -4.09; Al -1.93 -0.69 -2.02; Al 1.94 0.69 -2.02; Al 1.93 0.68 -6.17; Al -1.93 -0.68 -6.17"}}], "run_times": ["rev-vdW-DF2 single points on a crystal at several volumes in VASP, 2 runs (1 to 2 atoms): 338 to 364 s each on 16 vCPUs (AMD EPYC).", "RPBE single points on a crystal at several volumes in VASP, 2 runs (1 to 2 atoms): 19 to 24 s each on 16 vCPUs (AMD EPYC).", "BEEF-vdW single points on a crystal at several volumes in VASP, 2 runs (1 to 2 atoms): 347 to 388 s each on 16 vCPUs (AMD EPYC).", "r²SCAN+rVV10 single points on a crystal at several volumes in VASP, 2 runs (1 to 2 atoms): 83 to 100 s each on 16 vCPUs (AMD EPYC).", "a search with the learned potential PET-MAD, 4 runs (72 atoms): 47 to 66 s each on 16 vCPUs (AMD EPYC).", "rev-vdW-DF2 relaxation of a slab in VASP, with the learned potential PET-MAD choosing the steps, 5 runs (72 atoms): 513 to 721 s each on 16 vCPUs (AMD EPYC, Intel Xeon).", "rev-vdW-DF2 single point on a slab in VASP, with Bader's charges by critic2, 4 runs (72 atoms): 681 to 870 s each on 16 vCPUs (AMD EPYC, Intel Xeon).", "RPBE, BEEF-vdW and r²SCAN+rVV10 single points on a slab in VASP, 4 runs (72 atoms): 2,077 to 3,386 s each on 16 vCPUs (AMD EPYC).", "rev-vdW-DF2 test for spin in VASP, 4 runs (72 atoms): 2,834 to 10,048 s each on 16 vCPUs (AMD EPYC, Intel Xeon).", "rev-vdW-DF2 relaxation of a molecule, and its single points in four functionals, in VASP, 2 runs (2 to 4 atoms): 132 to 213 s each on 16 vCPUs (AMD EPYC)."]}